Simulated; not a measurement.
{"formula": "Na2MgAlF7", "space_group": "Imma", "property": "barrier to an ion's migration", "of": {"ion": "F", "charge": -1, "mechanism": "vacancy", "path": "the easiest that leads in all three directions"}, "method": {"name": "r²SCAN in a supercell, on paths from nudged elastic bands in the learned potential PET-MAD", "program": "The DFT code, with UPET 0.3.1 and ASE 3.30 for the paths", "known_error": "For halide vacancies in seven simple salts in our tests, plain r²SCAN missed measured barriers by about 0.15 eV on average, and made the fluorides' too low."}, "notes": ["The barrier is the least energy, above the lowest form of one isolated vacancy, at which the hops that were found join into one network in three directions. The energy to make the vacancy, its binding to other defects, and zero-point motion are left out.", "The supercell has 88 atoms and repeats every 10.1 Å, with the crystal's lattice held. The vacancy is made by removing F⁻, against a uniform background charge, so no polaron goes with it.", "The potential's own figures and the hops' lengths come from structures that the learned potential PET-MAD relaxed and DFT didn't. The potential was trained on r²SCAN, and has no notion of charge.", "DFT starts each form from the potential's structure, and can relax it into another, so two forms with one energy in DFT may have become the same.", "An element's sites are numbered in the order in which the structure lists them.", "The search follows a limited number of forms and hops, and can miss a lower path.", "Fixed settings of the search for hops, unless a run says otherwise: BFGS relaxes the defect's forms to 0.015 eV/Å or for 150 steps, whichever comes first. Each hop is first relaxed halfway along, in up to 5 of the roomiest ways past the atoms in between. Only hops that may bear on a barrier, and a few more, get a band, by one of those ways. Another way gets one only if its middle lies below that band's top, so a lower way can be missed. A band starts with 5 to 9 images between its ends, and has springs of 1 eV/Å² and the improved tangent. FIRE moves it to 0.3 eV/Å or for 25 steps, and then, with its top image climbing and looser limits for the others, to 0.04 eV/Å or for 80 steps. A band that passes a resting place is split there. A top image that hasn't settled is then moved on its own, by BFGS. A hop is given up if its ends relax to other places, if over 0.12 eV/Å is left on its top image, or if an atom jumps over 2.2 Å between images. In a larger cell BFGS relaxes each form and saddle to 0.01 eV/Å or for 110 steps, with a saddle kept from moving along its unstable mode, or along its band if none is found. It counts as lost there if its fastest atom's distance to one of its 4 nearest neighbours changes by over 0.3 Å. Any band still running 120 minutes into the search is stopped, and so is any relaxation at 180 minutes.", "Fixed settings of the denser bands in PET-MAD: up to 12 hops that still have no saddle, and may decide the easiest path or the barrier that was asked for, get such bands from two starts, and keep the lower. Those have 7 to 35 images between their ends, whatever number the run has set, and springs of 5 eV/Å². FIRE moves them whole for up to 250 steps, and only then do their top images climb, by BFGS. They are given up 220 minutes into the search, and in this potential the search's other two limits on time are 180 minutes longer than usual.", "Fixed settings of DFT's correction of a hop: it takes up to 10 quasi-Newton steps, which start from the potential's force constants and move no atom over 0.2 Å. They end once the next is predicted to change the energy by under 0.02 eV, or 0.06 after the last that is allowed, and that change is added. A saddle whose first forces reach 0.15 eV/Å (rms) is also tested by a step off it, if any step is left.", "The remaining notes are on the crystal's structure and ground state.", "The gap of a halide in r²SCAN is typically 25 to 35% too narrow, by our tests."], "caution": "Some of these results are doubtful; see the notes after them.", "structure": {"cell": {"a": 7.027, "b": 9.977, "c": 7.299}, "sites": [["Na", "4a", 0, 0, 0], ["Na", "4c", 0.25, 0.25, 0.25], ["Mg", "4d", 0.25, 0.25, 0.75], ["Al", "4b", 0, 0, 0.5], ["F", "4e", 0, 0.25, 0.8638], ["F", "8h", 0, 0.0867, 0.2784], ["F", "16j", 0.186, 0.1125, 0.569]], "relaxed_in": "r²SCAN", "starting_structure": "a measured one from the Crystallography Open Database"}, "values": {"barrier_in_all_three_directions_eV": 0.47, "hops_calculated_in_DFT": [{"between": "the split form on F3/F3 and F3", "length_Å": 1.37, "saddle_above_the_lowest_form_eV": 0.33}, {"between": "F1 and F3", "length_Å": 2.87, "saddle_above_the_lowest_form_eV": 0.36}, {"between": "F2 and F3", "length_Å": 2.63, "saddle_above_the_lowest_form_eV": 0.38}, {"between": "F2 and F3", "length_Å": 2.51, "saddle_above_the_lowest_form_eV": 0.4}, {"between": "F1 and the split form on F3/F3", "atoms_move_by_Å": [2.64, 1.37], "saddle_above_the_lowest_form_eV": 0.47}], "energy_above_the_lowest_form_eV": {"F1": 0.0, "the split form on F3/F3": 0.19, "F2": 0.2, "F3": 0.33}, "neighbours_of_the_ion_that_moves_farthest": {"at_the_limiting_saddle": "1 Mg at 1.90 Å and 2 Na at 2.19 to 2.30 Å", "nearest_other_atom_there": "F at 2.61 Å", "nearest_Mg_there_had_they_not_moved": "1.81 Å", "nearest_Mg_when_it_is_on_its_lattice_site": "1 at 1.96 Å"}, "by_the_learned_potential_alone": {"barrier_in_all_three_directions_without_size_correction_eV": 0.53, "energies_along_the_limiting_hop_without_size_correction_eV": [0.04, 0.06, 0.28, 0.53, 0.52, 0.41, 0.26], "limiting_hop_bows_by_Å": 0.4}}, "ground_state": {"method": "r²SCAN", "program": "dft", "energy_above_hull_meV_per_atom": 0, "magnetic_order": "none"}, "notes_on_the_results": {"notes": ["As the potential relaxes it in this supercell, without DFT, the vacancy is lowest at F1. It is 0.24 eV higher at F2; 0.26 eV higher when split, with one F between two empty sites, F3 and F3, that lie 2.61 Å apart (that F has 1 Al at 1.75 Å and 2 Mg at 2.23 to 2.27 Å); and 0.39 eV higher at F3.", "For the lowest vacancy, the other forms and 2 of the other saddles, DFT's energy is that of a structure which the potential relaxed and DFT didn't, since DFT's forces on it were already small.", "The barrier isn't corrected for the strain between the defect and its periodic copies, which is often worth 0.1 eV. The potential's correction, from a cell of 176 atoms (12.4 Å), wasn't applied, since its energies shift there against each other by up to 0.13 eV, which for an anion's vacancy may come from a change of its charge in the potential, and not from strain.", "On the potential's vacancy and saddle, r²SCAN found forces of 0.04 eV/Å (rms). Relaxing the saddle in r²SCAN moved atoms by up to 0.09 Å. That took 1 step for the saddle.", "Of 32 candidate hops, the potential has a finished band for 7. With no correction for the cell's size, it has the limiting hop's top at 0.53 eV. The lowest hops that this calculation left to the potential are one from F1 to the split form on F3/F3, in which 2 atoms move together, by 2.87 and 1.37 Å, with its top at 0.42 eV; one from F2 to the split form on F3/F3, in which 2 atoms move together, by 2.51 and 1.37 Å, at 0.47 eV. Those with no finished band include one from F2 to the split form on F3/F3, in which 2 atoms move, by 2.63 and 1.37 Å, whose roughly relaxed middle lies at 0.49 eV.", "The easiest path, which crosses the crystal along b, takes 0.40 eV, by a calculation that rests partly on structures which only the potential relaxed.", "In the supercell the potential has 0.46 eV for the saddle that limits its own easiest path, and on the same structures, with no atom moved, a second potential, PET-OMat, has 0.44 eV."]}, "run_times": {"this_property": ["The learned potential PET-MAD, relaxations and nudged elastic bands for a vacancy's hops, then single points of the smaller cell in PET-OMat (87 atoms, at least 7 paths, minima and saddles relaxed again with 175 atoms): 17 min on 16 vCPUs (AMD EPYC).", "The learned potential PET-MAD, finite-difference Hessian to precondition DFT's steps, 9 runs (87 atoms): 87 s to 2.4 min each on 4 vCPUs, summing to 19 min.", "r²SCAN single point, 12 runs (87 atoms, 1 k-point, charged cell): 12 to 18 s each on 4 vCPUs (AMD EPYC), summing to 3.0 min.", "Together these used 5.9 vCPU-hours."]}}